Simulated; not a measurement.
{"material": "amorphous SiO₂/largely crystalline HfO₂ with an oxide layer of 50% P and 50% V, at 10.9×10¹⁴ cations/cm²", "family": "thinner and thicker dipole layers between amorphous silica and largely crystalline hafnia", "design": {"dopant": "P", "codopant": "V", "share": 50, "cations": 12}, "added_cations_1e14_per_cm2": {"P": 5.44, "V": 5.44}, "method": "Learned potentials made this structure. NEP89 quenched the two films, and PET-MAD relaxed them, and then, with every mass set to 25 u, melted the middle of the stack at 5000 K, held it at 3200 K for 4.5 ps, cooled it to 1400 K in 9 ps and then to 100 K, and relaxed it. r²SCAN at 500 eV (PAW, Γ point, dipole correction) then relaxed it for up to 12 steps, towards 0.12 eV/Å. Atoms tagged 0 stayed where the potentials put them, and those tagged 2 moved as one body. The undoped stacks' and crystalline oxides' values were calculated beforehand in the DFT code, with the same PAW files. A threshold shift is the vacuum step of a blank, which is the same stack with a layer of HfO₂, less this stack's. In trials with P alone, at eight cations a cell, no chain of bonds joined the silica to the hafnia in 3 of 16 cells. The shift of such a cell is that of two separate faces with the oxide between them, and not of a bonded gate stack. The blank's layer has as many cations as this one. What HSE06 adds to the blank is taken from a blank with eight. No cell was tested for whether bonds still join the silica to the hafnia.", "check_against_measurements": "At this dose the method failed its check. With La, Al and Y, mean shifts from the blank were 0.37 V off, where predicting no shift gives 0.29, though the three came out in the measured order. From the stack with no layer, which wasn't the check's zero, they were 0.20 V off. The measured values were interpolated or scaled from other doses, and the other elements and quantities are unchecked at this one. No measured shift was compared for P. No measured shift was compared for V.", "limits": "There is no silicon channel, gate metal or fixed charge, and the layer was put at the interface by hand. The potentials have no explicit long-range electrostatics. PET-MAD's energies favour large dipoles more than r²SCAN's do, so it probably exaggerates differences between layers. The slab's free faces can set its gap. The melt's height is fixed by an assumed volume for each oxide, which the added thickness mostly repeats.", "note": "This is one small glass. Its step scatters from glass to glass by 0.6 to 1.2 V, depending on the layer, so only the mean of many is a prediction. A state's shares are as the DFT code divides it among the atoms, and another division would give other shares.", "zero_of_the_shifts": "The blank only adds HfO₂ to HfO₂, which should shift nothing, yet its vacuum step lies 0.41 ± 0.05 V from that of the stack with no layer, for an unknown cause. So the zero of these shifts is unsure by about that much, and those from the blank were mostly more negative than the measured ones.", "r2SCAN": {"vacuum_step_hafnia_less_silica_eV": -1.569, "slab_gap_eV": 2.021, "highest_filled_state_shares": {"O": 0.95, "Si": 0.0, "Hf": 0.04, "P": 0.0, "V": 0.0}, "lowest_empty_state_shares": {"O": 0.26, "Si": 0.0, "Hf": 0.02, "P": 0.0, "V": 0.72}, "threshold_shift_V": -0.362, "largest_force_left_eV_per_angstrom": 0.409, "dopants": {"P": {"effective_coordination_number": 3.89, "oxygen_bond_angstrom": 1.539, "share_of_its_oxygens_on_Si": 0.04, "share_of_its_oxygens_on_Hf": 0.65}, "V": {"effective_coordination_number": 3.67, "oxygen_bond_angstrom": 1.71, "share_of_its_oxygens_on_Si": 0.05, "share_of_its_oxygens_on_Hf": 0.5}}, "Si_O_Si_bridges": 47, "oxygens_on_one_Si": 2, "O_O_bonds": 0}, "structure_from_the_learned_potentials": {"cell_angstrom": [10.5, 10.5, 32.0], "elements": "O O O Si O Si O Si O O O Si Si O Si O Si O O Si O O O Si Si O O O Si Si O Si O Si O Si O Si O Si O O Si O Si O O O O Si O O O O O O O O O O Si O Si O Si O O O O O Si O O O O O Hf O Hf Hf Hf Hf O O O O Hf O O Hf O O Hf O O Hf O O Hf O O O Hf O O O O Hf O Hf Hf O O O Hf O Hf O Hf O Hf O O Hf O O O O O O O O O O Hf Hf O Hf O Hf O O Hf O O P O O V O P P O O O O O O O O V O O O V O O V O V O O O P O O O O O V P P O O O O", "tags": "000101100101110000010110110111000110101010011011010010101100001101010001111121112211212122222212221121112121221222111212111222212112112122122112111111111111111111111111111111111111111111", "positions_angstrom": [[5.747, 2.725, 7.631], [1.735, 3.892, 5.662], [0.318, 4.396, 7.809], [6.253, 3.055, 9.101], [6.294, 5.914, 7.491], [4.624, 3.663, 11.522], [1.347, 3.843, 10.066], [0.259, 4.372, 6.181], [9.318, 0.576, 5.401], [8.144, 5.278, 12.223], [5.131, 6.697, 5.395], [9.729, 8.689, 11.265], [0.58, 5.021, 9.258], [0.635, 2.129, 12.008], [8.843, 1.992, 6.061], [10.344, 5.91, 5.778], [7.461, 5.685, 8.593], [9.013, 8.357, 6.04], [1.593, 8.544, 7.765], [6.808, 7.986, 10.615], [6.5, 4.325, 5.44], [5.637, 8.824, 9.86], [9.94, 10.088, 12.094], [5.953, 2.95, 6.042], [1.576, 7.981, 9.277], [6.475, 7.417, 12.118], [3.918, 0.04, 8.627], [9.747, 5.392, 10.14], [9.674, 5.666, 11.756], [4.25, 8.941, 9.009], [9.634, 3.344, 5.571], [9.035, 6.769, 6.242], [1.346, 0.962, 8.433], [1.384, 3.548, 11.659], [5.643, 2.509, 12.246], [6.416, 5.857, 5.862], [0.338, 8.604, 10.088], [2.049, 9.017, 6.282], [6.859, 1.81, 9.934], [10.226, 0.905, 8.464], [7.049, 6.558, 9.862], [4.352, 7.884, 7.734], [3.193, 3.701, 6.39], [1.476, 6.364, 9.2], [6.62, 5.841, 12.484], [0.735, 9.336, 5.425], [3.012, 8.394, 9.908], [5.349, 5.068, 11.836], [9.304, 1.963, 7.63], [6.933, 1.587, 11.525], [8.743, 6.346, 7.815], [9.842, 10.011, 7.737], [0.424, 4.738, 12.343], [4.4, 3.028, 5.477], [8.217, 8.782, 10.638], [3.531, 5.275, 6.871], [4.907, 3.495, 9.924], [2.102, 9.622, 18.008], [7.236, 1.981, 5.726], [2.794, 10.474, 6.39], [9.833, 9.723, 6.137], [7.792, 6.409, 5.287], [9.889, 1.144, 11.589], [8.455, 1.836, 12.041], [3.943, 6.858, 6.498], [9.794, 1.056, 9.984], [7.516, 4.09, 8.91], [9.858, 7.264, 12.084], [2.828, 7.73, 5.684], [3.059, 2.506, 7.513], [2.815, 0.906, 7.742], [6.338, 0.205, 12.062], [0.281, 9.292, 21.401], [7.365, 2.423, 20.598], [4.594, 9.654, 13.644], [5.466, 10.104, 22.163], [0.488, 5.578, 26.282], [5.717, 2.526, 23.001], [8.901, 1.378, 19.796], [0.334, 0.5, 22.457], [2.238, 8.242, 25.178], [7.486, 5.579, 26.282], [2.38, 0.645, 22.1], [2.033, 3.832, 20.456], [7.488, 6.831, 24.699], [2.206, 8.207, 23.114], [9.237, 8.242, 25.181], [10.012, 4.528, 20.333], [7.485, 4.107, 24.895], [5.734, 2.991, 25.184], [0.486, 9.357, 24.895], [9.235, 4.431, 26.71], [7.488, 0.326, 26.288], [7.485, 1.58, 24.707], [4.392, 8.031, 21.098], [0.487, 0.326, 26.289], [5.741, 9.679, 26.71], [2.237, 4.429, 26.712], [3.501, 7.741, 15.681], [2.075, 3.074, 23.041], [7.489, 9.36, 24.891], [8.171, 4.679, 18.309], [8.004, 6.446, 22.288], [9.055, 9.277, 17.355], [5.732, 1.623, 26.661], [4.128, 2.312, 21.104], [2.235, 6.871, 26.65], [0.586, 4.15, 22.207], [5.736, 6.874, 26.652], [3.985, 5.578, 26.281], [5.711, 3.946, 21.109], [3.983, 4.105, 24.892], [9.235, 9.678, 26.713], [9.238, 1.621, 26.661], [0.372, 7.417, 22.496], [9.096, 8.078, 23.185], [4.454, 4.795, 17.683], [2.234, 1.619, 26.663], [9.757, 8.529, 19.518], [5.734, 4.433, 26.707], [4.23, 1.075, 22.684], [6.885, 5.793, 20.507], [6.552, 9.619, 17.348], [2.234, 2.988, 25.187], [0.486, 6.83, 24.697], [3.987, 6.831, 24.697], [2.239, 9.676, 26.708], [1.76, 1.299, 16.488], [9.239, 6.872, 26.654], [0.453, 1.976, 21.092], [8.149, 7.349, 18.709], [0.486, 1.578, 24.705], [9.99, 2.665, 18.525], [0.808, 7.39, 18.781], [9.235, 2.991, 25.186], [3.611, 6.758, 22.555], [3.984, 1.58, 24.705], [5.739, 8.242, 25.178], [9.531, 2.963, 23.119], [3.989, 0.326, 26.288], [3.991, 9.358, 24.894], [8.882, 0.736, 21.851], [7.751, 2.331, 22.584], [0.487, 4.106, 24.895], [3.875, 1.651, 14.375], [3.019, 9.23, 13.537], [9.744, 5.589, 22.795], [5.645, 7.415, 15.429], [7.098, 6.088, 18.836], [2.763, 5.769, 18.348], [5.654, 8.608, 21.775], [7.934, 10.112, 17.902], [6.432, 0.803, 14.651], [4.062, 5.641, 15.495], [0.434, 5.229, 17.627], [6.364, 5.471, 14.056], [2.32, 9.885, 12.439], [7.017, 8.27, 21.261], [5.548, 6.493, 18.31], [4.292, 8.697, 17.27], [3.428, 1.615, 16.031], [1.765, 7.018, 16.467], [5.274, 3.94, 19.163], [0.0, 0.101, 19.085], [5.336, 0.721, 13.535], [1.757, 5.891, 22.129], [3.041, 3.547, 11.965], [2.361, 2.272, 20.74], [4.575, 0.603, 16.893], [9.799, 4.314, 18.711], [8.074, 9.927, 19.494], [3.174, 7.684, 13.638], [7.35, 4.395, 22.329], [1.461, 6.392, 17.823], [2.407, 1.494, 19.183], [5.568, 7.784, 23.12], [6.17, 4.978, 16.418], [3.698, 3.134, 16.676], [8.017, 1.133, 17.865], [1.406, 0.512, 18.113], [5.029, 9.894, 17.832], [5.621, 5.904, 15.335], [4.481, 5.124, 21.993], [4.961, 10.232, 19.25], [9.478, 7.138, 20.893], [2.654, 9.538, 15.036]]}, "structure_after_r2SCAN": {"cell_angstrom": [10.5, 10.5, 32.0], "elements": "O O O Si O Si O Si O O O Si Si O Si O Si O O Si O O O Si Si O O O Si Si O Si O Si O Si O Si O Si O O Si O Si O O O O Si O O O O O O O O O O Si O Si O Si O O O O O Si O O O O O Hf O Hf Hf Hf Hf O O O O Hf O O Hf O O Hf O O Hf O O Hf O O O Hf O O O O Hf O Hf Hf O O O Hf O Hf O Hf O Hf O O Hf O O O O O O O O O O Hf Hf O Hf O Hf O O Hf O O P O O V O P P O O O O O O O O V O O O V O O V O V O O O P O O O O O V P P O O O O", "tags": "000101100101110000010110110111000110101010011011010010101100001101010001111121112211212122222212221121112121221222111212111222212112112122122112111111111111111111111111111111111111111111", "positions_angstrom": [[5.747, 2.725, 7.631], [1.735, 3.892, 5.662], [0.318, 4.396, 7.809], [6.252, 3.062, 9.112], [6.294, 5.914, 7.491], [4.695, 3.719, 11.588], [1.393, 3.856, 10.067], [0.259, 4.372, 6.181], [9.318, 0.576, 5.401], [8.189, 5.291, 12.273], [5.131, 6.697, 5.395], [9.737, 8.695, 11.262], [0.596, 5.014, 9.26], [0.691, 2.124, 11.982], [8.843, 1.992, 6.061], [10.344, 5.91, 5.778], [7.461, 5.685, 8.593], [9.013, 8.357, 6.04], [1.593, 8.544, 7.765], [6.815, 7.956, 10.653], [6.5, 4.325, 5.44], [5.629, 8.793, 9.904], [9.996, 10.101, 12.084], [5.953, 2.95, 6.042], [1.576, 7.982, 9.273], [6.537, 7.41, 12.183], [3.918, 0.04, 8.627], [9.764, 5.371, 10.153], [9.71, 5.663, 11.767], [4.255, 8.937, 9.018], [9.634, 3.344, 5.571], [9.035, 6.769, 6.242], [1.346, 0.962, 8.433], [1.439, 3.557, 11.659], [5.758, 2.612, 12.262], [6.416, 5.857, 5.862], [0.339, 8.622, 10.078], [2.049, 9.017, 6.282], [6.807, 1.785, 9.948], [10.226, 0.905, 8.464], [7.058, 6.548, 9.876], [4.352, 7.884, 7.734], [3.193, 3.701, 6.39], [1.476, 6.368, 9.2], [6.682, 5.85, 12.631], [0.735, 9.336, 5.425], [3.004, 8.408, 9.918], [5.358, 5.124, 12.035], [9.304, 1.963, 7.63], [6.94, 1.639, 11.552], [8.743, 6.346, 7.815], [9.842, 10.011, 7.737], [0.47, 4.741, 12.344], [4.4, 3.028, 5.477], [8.216, 8.782, 10.666], [3.531, 5.275, 6.871], [4.976, 3.615, 9.978], [3.167, 9.363, 18.687], [7.236, 1.981, 5.726], [2.794, 10.474, 6.39], [9.833, 9.723, 6.137], [7.792, 6.409, 5.287], [9.912, 1.167, 11.578], [8.492, 1.882, 12.001], [3.943, 6.858, 6.498], [9.799, 1.051, 9.98], [7.516, 4.09, 8.91], [9.9, 7.269, 12.073], [2.828, 7.73, 5.684], [3.059, 2.506, 7.513], [2.815, 0.906, 7.742], [6.422, 0.266, 12.215], [1.397, 8.975, 22.271], [8.47, 2.127, 21.358], [5.772, 9.546, 14.527], [6.554, 9.719, 22.951], [1.617, 5.168, 27.09], [6.85, 2.129, 23.823], [10.004, 1.073, 20.561], [1.464, 0.226, 23.283], [3.368, 7.832, 25.985], [8.616, 5.168, 27.09], [3.5, 0.302, 22.912], [3.186, 3.517, 21.248], [8.617, 6.421, 25.506], [3.356, 7.815, 23.924], [10.366, 7.832, 25.988], [11.148, 4.197, 21.111], [8.614, 3.697, 25.702], [6.863, 2.581, 25.992], [1.615, 8.947, 25.702], [10.364, 4.02, 27.517], [8.617, -0.084, 27.096], [8.614, 1.17, 25.514], [5.526, 7.64, 21.878], [1.616, -0.085, 27.096], [6.87, 9.269, 27.517], [3.366, 4.018, 27.52], [4.477, 7.637, 16.536], [3.201, 2.699, 23.834], [8.619, 8.949, 25.699], [9.382, 4.329, 18.99], [9.137, 6.076, 23.066], [10.256, 9.028, 18.066], [6.861, 1.213, 27.468], [5.269, 1.971, 21.907], [3.364, 6.461, 27.458], [1.723, 3.782, 23.015], [6.866, 6.464, 27.46], [5.115, 5.168, 27.088], [6.83, 3.616, 21.758], [5.112, 3.695, 25.7], [10.364, 9.267, 27.52], [10.367, 1.211, 27.468], [1.509, 7.048, 23.325], [10.219, 7.683, 23.998], [5.656, 4.552, 18.256], [3.363, 1.208, 27.471], [10.943, 8.232, 20.396], [6.863, 4.023, 27.514], [5.357, 0.716, 23.481], [8.04, 5.445, 21.195], [7.733, 9.346, 18.055], [3.364, 2.578, 25.995], [1.616, 6.42, 25.505], [5.116, 6.421, 25.505], [3.368, 9.266, 27.515], [2.821, 1.137, 17.343], [10.368, 6.462, 27.462], [1.618, 1.694, 21.906], [9.469, 7.018, 19.46], [1.616, 1.168, 25.513], [11.206, 2.324, 19.32], [2.048, 7.087, 19.735], [10.364, 2.58, 25.994], [4.753, 6.366, 23.355], [5.113, 1.169, 25.513], [6.869, 7.832, 25.986], [10.661, 2.567, 23.922], [5.118, -0.084, 27.095], [5.12, 8.948, 25.702], [10.014, 0.44, 22.58], [8.852, 2.023, 23.361], [1.616, 3.695, 25.703], [4.72, 1.526, 15.104], [4.164, 9.233, 14.404], [10.861, 5.209, 23.583], [6.506, 7.176, 16.01], [8.407, 5.76, 19.551], [4.038, 5.593, 19.034], [6.773, 8.227, 22.568], [9.119, 9.802, 18.642], [7.329, 1.149, 14.579], [4.81, 5.524, 16.22], [1.692, 4.937, 18.516], [6.548, 5.469, 14.225], [3.606, 10.062, 13.325], [8.135, 7.913, 22.038], [6.99, 6.081, 18.713], [5.461, 8.441, 18.1], [4.481, 1.335, 16.783], [2.766, 6.898, 17.351], [6.337, 3.703, 19.83], [1.142, -0.2, 19.963], [5.977, 0.686, 13.93], [2.887, 5.508, 22.958], [3.092, 3.568, 11.985], [3.497, 1.952, 21.541], [5.746, 0.327, 17.544], [11.013, 3.977, 19.486], [9.224, 9.582, 20.23], [4.115, 7.698, 14.459], [8.45, 4.062, 23.081], [2.654, 6.163, 18.678], [3.527, 1.142, 20.009], [6.7, 7.398, 23.911], [7.008, 4.637, 16.555], [4.835, 2.834, 17.444], [9.178, 0.832, 18.641], [2.479, 0.252, 18.903], [6.22, 9.684, 18.546], [6.301, 5.698, 15.729], [5.644, 4.756, 22.757], [6.19, 10.083, 19.952], [10.633, 6.801, 21.71], [3.811, 9.536, 15.922]]}, "run_times": ["melt and quench of 2 cells with the learned potential PET-MAD, 64 runs (186 atoms): 2,482 to 6,458 s each on 4 vCPUs (AMD EPYC, Intel Xeon).", "r²SCAN relaxation, 127 runs (186 atoms): 178 to 1,046 s each on 16 vCPUs (AMD EPYC, Intel Xeon).", "HSE06 single point, 4 runs (186 atoms): 775 to 1,343 s each on 16 vCPUs (AMD EPYC, Intel Xeon)."]}